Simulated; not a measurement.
{"material": "amorphous Be₀.₇Ga₀.₃O₁.₁₅ on GaN", "family": "amorphous insulators on GaN and silicon carbide", "design": {"channel": "GaN", "host": "Be", "guest": "Ga", "share": 0.3, "nitrogen": 0}, "what": "one periodic stack of amorphous Be₀.₇Ga₀.₃O₁.₁₅ and GaN(0001), with two interfaces", "formula": "Be47Ga140H18N120O86", "method": "Quenched from the melt with the learned potential PET-MAD, and partly relaxed in r²SCAN with the channel's inner planes held. The barriers use this stack's line-up, HSE06 edges for the channel, and dielectric-dependent PBE0 edges for the vibrating glass. The channel is two mirrored halves, whose backs are capped with hydrogen and face each other across a gap.", "check_against_measurements": {"summary": "Barriers for holes were compared with 18 photoemission values from three groups, mostly of simple oxides on GaN. A change of insulator within one group's values was 0.63 eV off, against 1.03 eV for predicting no change, but among the metal oxides alone it was hardly better than predicting no change. Barriers for electrons failed the same check (1.6 eV off, no better than no change), and oxynitrides, the interface's own dipole and the other properties are unchecked.", "properties": {"barrier for holes": {"bar": "missed, with an error in a change of 0.63 eV, where 0.5 was allowed and predicting no change gives 1.03", "least_change_taken_as_resolved": "0.65 eV"}}, "failed": {"barrier for electrons": "an error in a change of 1.63 eV, against a bar of 0.50 and 1.60 for predicting no change"}}, "known_limit": "Against 12 measured cases on GaN and SiC, ten of this method's conduction edges were within about 0.8 eV, as often high as low. MgO's was about 3 eV too low, and that of an oxide of Al and Ti 1.5 eV too high. So a change in the barrier for electrons between insulators was no better than predicting none.", "caveats": ["By our own rule, a cell is partly crystallised if its cations' strongest Bragg peak is over half a perfect crystal's. Glassy ones have 0.15 to 0.4 of it, and some lie between.", "The hybrid's gaps of these glasses can miss those of real films by about 2 eV either way. Silica's is 9.9 eV against a measured 8.9 (Afanas'ev and Stesmans, 2000), and MgO's barriers on GaN are 2.3 eV for holes and 0.1 for electrons, against a measured 1.2 and 2.8 (Supardan and colleagues, 2019)."], "quench_ps": 15.0, "partly_crystallised": false, "strongest_bragg_peak_of_the_cations": 0.262, "barriers_ev": {"electrons": 2.256, "holes": 1.066}, "r2scan_gap_at_one_k_point_ev": 1.482, "largest_force_left_ev_angstrom": 0.054, "structure_from_learned_potential": {"lattice_angstrom": [[9.567, 5.524, 0.0], [-9.567, 5.524, 0.0], [0.0, 0.0, 44.647]], "sites_fractional": [["Ga", 0.9963, 0.498, 0.6263], ["Ga", 0.1659, 0.8304, 0.626], ["Ga", 0.994, 0.9981, 0.6262], ["Ga", 0.177, 0.3331, 0.6318], ["Ga", 0.3249, 0.6643, 0.6264], ["Ga", 0.329, 0.1618, 0.629], ["Ga", 0.5032, 0.5014, 0.6286], ["Ga", 0.6603, 0.8327, 0.6273], ["Ga", 0.4966, 0.0007, 0.6257], ["Ga", 0.6676, 0.3296, 0.6281], ["Ga", 0.8332, 0.6649, 0.625], ["Ga", 0.8264, 0.1613, 0.6298], ["N", 0.1613, 0.6635, 0.6117], ["N", 0.3302, 0.9987, 0.6129], ["N", 0.1641, 0.1648, 0.6146], ["N", 0.3348, 0.5007, 0.6149], ["N", 0.494, 0.8315, 0.6133], ["N", 0.4984, 0.3307, 0.6158], ["N", 0.6659, 0.6681, 0.6137], ["N", 0.8279, 0.9979, 0.6135], ["N", 0.6647, 0.1639, 0.6128], ["N", 0.8285, 0.496, 0.6126], ["N", 0.0001, 0.8337, 0.6131], ["N", 0.0022, 0.3284, 0.6173], ["Ga", 0.1661, 0.6664, 0.569], ["Ga", 0.333, 0.0002, 0.5695], ["Ga", 0.1668, 0.1671, 0.5706], ["Ga", 0.3331, 0.4995, 0.5706], ["Ga", 0.4993, 0.8331, 0.5697], ["Ga", 0.5, 0.3328, 0.5709], ["Ga", 0.6661, 0.6669, 0.5699], ["Ga", 0.8324, 0.0001, 0.5699], ["Ga", 0.6671, 0.1666, 0.5697], ["Ga", 0.8326, 0.499, 0.5694], ["Ga", 0.0004, 0.8337, 0.5695], ["Ga", 0.0007, 0.3318, 0.5715], ["N", 0.0, 0.5, 0.5559], ["N", 0.1667, 0.8333, 0.5559], ["N", 0.0, 0.0, 0.5559], ["N", 0.1667, 0.3333, 0.5559], ["N", 0.3333, 0.6667, 0.5559], ["N", 0.3333, 0.1667, 0.5559], ["N", 0.5, 0.5, 0.5559], ["N", 0.6667, 0.8333, 0.5559], ["N", 0.5, 0.0, 0.5559], ["N", 0.6667, 0.3333, 0.5559], ["N", 0.8333, 0.6667, 0.5559], ["N", 0.8333, 0.1667, 0.5559], ["Ga", 0.0, 0.5, 0.5121], ["Ga", 0.1667, 0.8333, 0.5121], ["Ga", 0.0, 0.0, 0.5121], ["Ga", 0.1667, 0.3333, 0.5121], ["Ga", 0.3333, 0.6667, 0.5121], ["Ga", 0.3333, 0.1667, 0.5121], ["Ga", 0.5, 0.5, 0.5121], ["Ga", 0.6667, 0.8333, 0.5121], ["Ga", 0.5, 0.0, 0.5121], ["Ga", 0.6667, 0.3333, 0.5121], ["Ga", 0.8333, 0.6667, 0.5121], ["Ga", 0.8333, 0.1667, 0.5121], ["N", 0.1667, 0.6667, 0.4977], ["N", 0.3333, 1.0, 0.4977], ["N", 0.1667, 0.1667, 0.4977], ["N", 0.3333, 0.5, 0.4977], ["N", 0.5, 0.8333, 0.4977], ["N", 0.5, 0.3333, 0.4977], ["N", 0.6667, 0.6667, 0.4977], ["N", 0.8333, 1.0, 0.4977], ["N", 0.6667, 0.1667, 0.4977], ["N", 0.8333, 0.5, 0.4977], ["N", 0.0, 0.8333, 0.4977], ["N", 1.0, 0.3333, 0.4977], ["Ga", 0.1667, 0.6667, 0.4539], ["Ga", 0.3333, 1.0, 0.4539], ["Ga", 0.1667, 0.1667, 0.4539], ["Ga", 0.3333, 0.5, 0.4539], ["Ga", 0.5, 0.8333, 0.4539], ["Ga", 0.5, 0.3333, 0.4539], ["Ga", 0.6667, 0.6667, 0.4539], ["Ga", 0.8333, 1.0, 0.4539], ["Ga", 0.6667, 0.1667, 0.4539], ["Ga", 0.8333, 0.5, 0.4539], ["Ga", 0.0, 0.8333, 0.4539], ["Ga", 1.0, 0.3333, 0.4539], ["N", 0.0, 0.5, 0.4396], ["N", 0.1667, 0.8333, 0.4396], ["N", 0.0, 0.0, 0.4396], ["N", 0.1667, 0.3333, 0.4396], ["N", 0.3333, 0.6667, 0.4396], ["N", 0.3333, 0.1667, 0.4396], ["N", 0.5, 0.5, 0.4396], ["N", 0.6667, 0.8333, 0.4396], ["N", 0.5, 0.0, 0.4396], ["N", 0.6667, 0.3333, 0.4396], ["N", 0.8333, 0.6667, 0.4396], ["N", 0.8333, 0.1667, 0.4396], ["Ga", 0.0, 0.5, 0.3957], ["Ga", 0.1667, 0.8333, 0.3957], ["Ga", 0.0, 0.0, 0.3957], ["Ga", 0.1667, 0.3333, 0.3957], ["Ga", 0.3333, 0.6667, 0.3957], ["Ga", 0.3333, 0.1667, 0.3957], ["Ga", 0.5, 0.5, 0.3957], ["Ga", 0.6667, 0.8333, 0.3957], ["Ga", 0.5, 0.0, 0.3957], ["Ga", 0.6667, 0.3333, 0.3957], ["Ga", 0.8333, 0.6667, 0.3957], ["Ga", 0.8333, 0.1667, 0.3957], ["N", 0.1667, 0.6667, 0.3814], ["N", 0.3333, 1.0, 0.3814], ["N", 0.1667, 0.1667, 0.3814], ["N", 0.3333, 0.5, 0.3814], ["N", 0.5, 0.8333, 0.3814], ["N", 0.5, 0.3333, 0.3814], ["N", 0.6667, 0.6667, 0.3814], ["N", 0.8333, 1.0, 0.3814], ["N", 0.6667, 0.1667, 0.3814], ["N", 0.8333, 0.5, 0.3814], ["N", 0.0, 0.8333, 0.3814], ["N", 1.0, 0.3333, 0.3814], ["H", 0.3333, 1.0, 0.3586], ["H", 0.1667, 0.1667, 0.3586], ["H", 0.3333, 0.5, 0.3586], ["H", 0.5, 0.8333, 0.3586], ["H", 0.6667, 0.6667, 0.3586], ["H", 0.6667, 0.1667, 0.3586], ["H", 0.8333, 0.5, 0.3586], ["H", 0.0, 0.8333, 0.3586], ["H", 1.0, 0.3333, 0.3586], ["Ga", 0.0033, 0.5066, 0.9974], ["Ga", 0.1706, 0.8308, 0.9993], ["Ga", 0.9994, 0.0017, 0.0003], ["Ga", 0.1697, 0.3342, 0.0017], ["Ga", 0.3337, 0.6672, 0.0008], ["Ga", 0.3284, 0.1617, 0.001], ["Ga", 0.5021, 0.5009, 0.0001], ["Ga", 0.6758, 0.8353, 0.9982], ["Ga", 0.504, 0.0006, 0.0023], ["Ga", 0.664, 0.3346, 0.0005], ["Ga", 0.8354, 0.667, 0.9997], ["Ga", 0.8358, 0.1641, 0.0019], ["N", 0.1681, 0.6665, 0.0152], ["N", 0.3346, 0.9985, 0.0149], ["N", 0.1661, 0.1662, 0.0155], ["N", 0.3373, 0.5021, 0.0148], ["N", 0.5057, 0.8326, 0.0132], ["N", 0.4959, 0.3314, 0.0139], ["N", 0.6681, 0.6657, 0.014], ["N", 0.8347, 0.9989, 0.0161], ["N", 0.6698, 0.1708, 0.015], ["N", 0.8336, 0.4991, 0.0136], ["N", 0.0044, 0.8352, 0.013], ["N", 0.0022, 0.338, 0.0128], ["Ga", 0.1665, 0.6665, 0.0583], ["Ga", 0.3329, 0.9993, 0.0584], ["Ga", 0.1663, 0.1662, 0.0587], ["Ga", 0.3343, 0.5005, 0.0584], ["Ga", 0.5014, 0.8328, 0.0578], ["Ga", 0.4994, 0.3332, 0.0581], ["Ga", 0.6671, 0.667, 0.0578], ["Ga", 0.8333, 0.9993, 0.0588], ["Ga", 0.6673, 0.1676, 0.0585], ["Ga", 0.834, 0.5001, 0.0576], ["Ga", 0.0009, 0.8338, 0.0575], ["Ga", 0.0004, 0.3349, 0.0576], ["N", 0.0, 0.5, 0.0725], ["N", 0.1667, 0.8333, 0.0725], ["N", 0.0, 0.0, 0.0725], ["N", 0.1667, 0.3333, 0.0725], ["N", 0.3333, 0.6667, 0.0725], ["N", 0.3333, 0.1667, 0.0725], ["N", 0.5, 0.5, 0.0725], ["N", 0.6667, 0.8333, 0.0725], ["N", 0.5, 0.0, 0.0725], ["N", 0.6667, 0.3333, 0.0725], ["N", 0.8333, 0.6667, 0.0725], ["N", 0.8333, 0.1667, 0.0725], ["Ga", 0.0, 0.5, 0.1163], ["Ga", 0.1667, 0.8333, 0.1163], ["Ga", 0.0, 0.0, 0.1163], ["Ga", 0.1667, 0.3333, 0.1163], ["Ga", 0.3333, 0.6667, 0.1163], ["Ga", 0.3333, 0.1667, 0.1163], ["Ga", 0.5, 0.5, 0.1163], ["Ga", 0.6667, 0.8333, 0.1163], ["Ga", 0.5, 0.0, 0.1163], ["Ga", 0.6667, 0.3333, 0.1163], ["Ga", 0.8333, 0.6667, 0.1163], ["Ga", 0.8333, 0.1667, 0.1163], ["N", 0.1667, 0.6667, 0.1307], ["N", 0.3333, 1.0, 0.1307], ["N", 0.1667, 0.1667, 0.1307], ["N", 0.3333, 0.5, 0.1307], ["N", 0.5, 0.8333, 0.1307], ["N", 0.5, 0.3333, 0.1307], ["N", 0.6667, 0.6667, 0.1307], ["N", 0.8333, 1.0, 0.1307], ["N", 0.6667, 0.1667, 0.1307], ["N", 0.8333, 0.5, 0.1307], ["N", 0.0, 0.8333, 0.1307], ["N", 1.0, 0.3333, 0.1307], ["Ga", 0.1667, 0.6667, 0.1745], ["Ga", 0.3333, 1.0, 0.1745], ["Ga", 0.1667, 0.1667, 0.1745], ["Ga", 0.3333, 0.5, 0.1745], ["Ga", 0.5, 0.8333, 0.1745], ["Ga", 0.5, 0.3333, 0.1745], ["Ga", 0.6667, 0.6667, 0.1745], ["Ga", 0.8333, 1.0, 0.1745], ["Ga", 0.6667, 0.1667, 0.1745], ["Ga", 0.8333, 0.5, 0.1745], ["Ga", 0.0, 0.8333, 0.1745], ["Ga", 1.0, 0.3333, 0.1745], ["N", 0.0, 0.5, 0.1888], ["N", 0.1667, 0.8333, 0.1888], ["N", 0.0, 0.0, 0.1888], ["N", 0.1667, 0.3333, 0.1888], ["N", 0.3333, 0.6667, 0.1888], ["N", 0.3333, 0.1667, 0.1888], ["N", 0.5, 0.5, 0.1888], ["N", 0.6667, 0.8333, 0.1888], ["N", 0.5, 0.0, 0.1888], ["N", 0.6667, 0.3333, 0.1888], ["N", 0.8333, 0.6667, 0.1888], ["N", 0.8333, 0.1667, 0.1888], ["Ga", 0.0, 0.5, 0.2327], ["Ga", 0.1667, 0.8333, 0.2327], ["Ga", 0.0, 0.0, 0.2327], ["Ga", 0.1667, 0.3333, 0.2327], ["Ga", 0.3333, 0.6667, 0.2327], ["Ga", 0.3333, 0.1667, 0.2327], ["Ga", 0.5, 0.5, 0.2327], ["Ga", 0.6667, 0.8333, 0.2327], ["Ga", 0.5, 0.0, 0.2327], ["Ga", 0.6667, 0.3333, 0.2327], ["Ga", 0.8333, 0.6667, 0.2327], ["Ga", 0.8333, 0.1667, 0.2327], ["N", 0.1667, 0.6667, 0.247], ["N", 0.3333, 1.0, 0.247], ["N", 0.1667, 0.1667, 0.247], ["N", 0.3333, 0.5, 0.247], ["N", 0.5, 0.8333, 0.247], ["N", 0.5, 0.3333, 0.247], ["N", 0.6667, 0.6667, 0.247], ["N", 0.8333, 1.0, 0.247], ["N", 0.6667, 0.1667, 0.247], ["N", 0.8333, 0.5, 0.247], ["N", 0.0, 0.8333, 0.247], ["N", 1.0, 0.3333, 0.247], ["H", 0.3333, 1.0, 0.2699], ["H", 0.1667, 0.1667, 0.2699], ["H", 0.3333, 0.5, 0.2699], ["H", 0.5, 0.8333, 0.2699], ["H", 0.6667, 0.6667, 0.2699], ["H", 0.6667, 0.1667, 0.2699], ["H", 0.8333, 0.5, 0.2699], ["H", 0.0, 0.8333, 0.2699], ["H", 1.0, 0.3333, 0.2699], ["Ga", 0.9663, 0.3491, 0.8513], ["Ga", 0.5566, 0.4007, 0.9324], ["O", 0.9107, 0.6619, 0.7673], ["Be", 0.7408, 0.2892, 0.8053], ["Be", 0.7767, 0.0998, 0.8931], ["O", 0.7029, 0.3087, 0.6678], ["Be", 0.0703, 0.4683, 0.7323], ["Be", 0.5976, 0.029, 0.7872], ["O", 0.3829, 0.6326, 0.7672], ["Be", 0.1962, 0.027, 0.7332], ["O", 0.8709, 0.8893, 0.7639], ["Be", 0.8426, 0.524, 0.8415], ["O", 0.9162, 0.1946, 0.872], ["O", 0.2522, 0.7986, 0.7624], ["Be", 0.285, 0.3321, 0.8925], ["Be", 0.1463, 0.6616, 0.681], ["Ga", 0.7888, 0.2083, 0.7395], ["O", 0.9689, 0.9839, 0.8667], ["Be", 0.3812, 0.8908, 0.7398], ["O", 0.973, 0.6714, 0.9087], ["O", 0.4881, 0.2583, 0.7478], ["O", 0.5081, 0.021, 0.961], ["O", 0.4114, 0.9576, 0.8536], ["Be", 0.5738, 0.8249, 0.8772], ["O", 0.8816, 0.0462, 0.8173], ["Ga", 0.659, 0.4177, 0.7509], ["O", 0.6383, 0.3163, 0.9583], ["O", 0.5619, 0.881, 0.8068], ["Be", 0.4903, 0.1226, 0.7374], ["Be", 0.8393, 0.891, 0.8885], ["Be", 0.8306, 0.6483, 0.8947], ["O", 0.3149, 0.4921, 0.9033], ["O", 0.0034, 0.5355, 0.6661], ["O", 0.9891, 0.6105, 0.8221], ["Be", 0.6589, 0.1539, 0.6826], ["Be", 0.4196, 0.4548, 0.8435], ["O", 0.1434, 0.5134, 0.8528], ["Ga", 0.0754, 0.7199, 0.7449], ["Ga", 0.4202, 0.8201, 0.8344], ["O", 0.9641, 0.973, 0.6678], ["O", 0.1629, 0.1396, 0.7177], ["Ga", 0.9261, 0.5092, 0.7868], ["Be", 0.2315, 0.1937, 0.6874], ["O", 0.3055, 0.1225, 0.6698], ["Be", 0.2643, 0.5555, 0.8304], ["Be", 0.8403, 0.0085, 0.9459], ["O", 0.7315, 0.8475, 0.9587], ["Ga", 0.1585, 0.1646, 0.9421], ["O", 0.7359, 0.4257, 0.8164], ["O", 0.4178, 0.7174, 0.8679], ["O", 0.4044, 0.2924, 0.9083], ["Ga", 0.4697, 0.8327, 0.6825], ["O", 0.1114, 0.6277, 0.7147], ["Ga", 0.0033, 0.8352, 0.6818], ["Be", 0.4243, 0.3078, 0.7758], ["O", 0.1336, 0.7784, 0.8589], ["O", 0.9934, 0.8644, 0.8147], ["O", 0.8375, 0.6586, 0.8559], ["O", 0.5269, 0.5239, 0.6705], ["Be", 0.2876, 0.6112, 0.8897], ["Be", 0.2479, 0.66, 0.7781], ["O", 0.1605, 0.8262, 0.6684], ["Be", 0.872, 0.7901, 0.7892], ["Be", 0.5905, 0.4204, 0.8163], ["Be", 0.9422, 0.6283, 0.9417], ["O", 0.5514, 0.2078, 0.8691], ["O", 0.0172, 0.1727, 0.7702], ["Ga", 0.5163, 0.6109, 0.7911], ["Be", 0.9941, 0.0112, 0.8324], ["O", 0.6331, 0.8378, 0.669], ["Be", 0.2572, 0.9388, 0.8501], ["O", 0.4988, 0.5015, 0.957], ["O", 0.6284, 0.1478, 0.717], ["O", 0.7767, 0.1145, 0.6697], ["Ga", 0.6743, 0.1702, 0.9469], ["Ga", 0.7198, 0.8918, 0.824], ["Be", 0.1879, 0.6685, 0.9441], ["Be", 0.1506, 0.9877, 0.8009], ["O", 0.2096, 0.8228, 0.9584], ["O", 0.3368, 0.9997, 0.7185], ["O", 0.8046, 0.1275, 0.9616], ["O", 0.5759, 0.5091, 0.8421], ["O", 0.3037, 0.686, 0.6671], ["O", 0.26, 0.6849, 0.8146], ["Be", 0.3999, 0.1659, 0.8885], ["O", 0.2107, 0.6741, 0.9081], ["Be", 0.8979, 0.169, 0.796], ["Be", 0.4155, 0.6601, 0.7337], ["O", 0.088, 0.5386, 0.7671], ["Ga", 0.4644, 0.1348, 0.8303], ["Be", 0.6982, 0.6618, 0.8458], ["O", 0.9025, 0.3085, 0.8106], ["Be", 0.3428, 0.0138, 0.6841], ["O", 0.3059, 0.6374, 0.9599], ["O", 0.7081, 0.7283, 0.8064], ["O", 0.2022, 0.3337, 0.961], ["Be", 0.1585, 0.209, 0.7854], ["Be", 0.0661, 0.2072, 0.7329], ["Be", 0.7842, 0.7569, 0.9418], ["O", 0.8457, 0.672, 0.6666], ["O", 0.8668, 0.4314, 0.8646], ["O", 0.9934, 0.0364, 0.9598], ["O", 0.4469, 0.274, 0.8107], ["O", 0.1489, 0.126, 0.8155], ["O", 0.2943, 0.3318, 0.8574], ["O", 0.7376, 0.506, 0.7142], ["O", 0.7712, 0.3496, 0.7672], ["O", 0.3816, 0.5344, 0.8204], ["O", 0.4431, 0.805, 0.7221], ["Be", 0.1076, 0.7104, 0.8928], ["Be", 0.508, 0.0315, 0.8823], ["O", 0.2877, 0.1184, 0.9598], ["O", 0.1406, 0.3734, 0.73], ["Be", 0.9903, 0.1147, 0.8874], ["O", 0.2921, 0.3228, 0.7694], ["O", 0.8867, 0.0895, 0.7234], ["O", 0.9126, 0.368, 0.7191], ["O", 0.8393, 0.667, 0.9585], ["Ga", 0.6908, 0.6224, 0.6924], ["Ga", 0.714, 0.3382, 0.8876], ["O", 0.687, 0.7994, 0.8608], ["Be", 0.3062, 0.9534, 0.7789], ["O", 0.4715, 0.0109, 0.7642], ["Ga", 0.8487, 0.4447, 0.6918], ["Ga", 0.8106, 0.9755, 0.6899], ["O", 0.1383, 0.2012, 0.9039], ["O", 0.5699, 0.4827, 0.7775], ["Be", 0.256, 0.1928, 0.8426], ["O", 0.8477, 0.0189, 0.9101], ["O", 0.4035, 0.526, 0.7192], ["O", 0.0234, 0.5628, 0.9577], ["O", 0.0359, 0.8509, 0.7224], ["O", 0.2903, 0.0933, 0.8605], ["O", 0.2552, 0.3343, 0.6704], ["O", 0.616, 0.1429, 0.8107], ["O", 0.2011, 0.0065, 0.7669], ["O", 0.7946, 0.7582, 0.908], ["Be", 0.875, 0.0317, 0.7588], ["Be", 0.3823, 0.4625, 0.6879], ["Be", 0.9882, 0.7531, 0.8393], ["O", 0.7599, 0.0864, 0.7715], ["Ga", 0.3336, 0.501, 0.9434], ["Be", 0.8896, 0.8307, 0.7355], ["O", 0.2778, 0.9656, 0.8131], ["O", 0.4809, 0.0036, 0.6686], ["O", 0.7023, 0.4814, 0.9055], ["O", 0.741, 0.2136, 0.9096], ["Be", 0.1284, 0.6485, 0.8381], ["O", 0.6182, 0.9783, 0.8832], ["Be", 0.2845, 0.4171, 0.744], ["O", 0.4058, 0.0424, 0.9069], ["O", 0.7772, 0.7958, 0.7102], ["Ga", 0.3413, 0.9927, 0.9439]]}, "structure_after_r2scan": {"lattice_angstrom": [[9.567, 5.524, 0.0], [-9.567, 5.524, 0.0], [0.0, 0.0, 44.647]], "sites_fractional": [["Ga", 0.9958, 0.4991, 0.627], ["Ga", 0.1651, 0.8306, 0.6268], ["Ga", 0.9941, 0.9987, 0.627], ["Ga", 0.1767, 0.335, 0.6319], ["Ga", 0.3256, 0.666, 0.6264], ["Ga", 0.3301, 0.1639, 0.6289], ["Ga", 0.5029, 0.503, 0.6289], ["Ga", 0.6604, 0.8338, 0.6276], ["Ga", 0.4968, 0.003, 0.6263], ["Ga", 0.6686, 0.3309, 0.6285], ["Ga", 0.8327, 0.6663, 0.6253], ["Ga", 0.8268, 0.1622, 0.6304], ["N", 0.1611, 0.6642, 0.6119], ["N", 0.3298, 0.9993, 0.6131], ["N", 0.1643, 0.1659, 0.6147], ["N", 0.3349, 0.502, 0.6147], ["N", 0.4946, 0.8339, 0.6134], ["N", 0.4996, 0.3328, 0.6157], ["N", 0.6655, 0.6694, 0.6136], ["N", 0.8286, 0.9989, 0.6137], ["N", 0.6653, 0.1652, 0.613], ["N", 0.8288, 0.4976, 0.6127], ["N", 0.0001, 0.8349, 0.6131], ["N", 0.0019, 0.3297, 0.6172], ["Ga", 0.1659, 0.6665, 0.5692], ["Ga", 0.3328, 0.0001, 0.5698], ["Ga", 0.1665, 0.1671, 0.5708], ["Ga", 0.3332, 0.4997, 0.5707], ["Ga", 0.4994, 0.8336, 0.5699], ["Ga", 0.5004, 0.3333, 0.5711], ["Ga", 0.6661, 0.6671, 0.57], ["Ga", 0.8325, 0.0002, 0.5703], ["Ga", 0.6671, 0.1667, 0.5699], ["Ga", 0.8326, 0.4992, 0.5696], ["Ga", 0.0005, 0.8339, 0.5697], ["Ga", 0.0007, 0.332, 0.5718], ["N", 0.0, 0.5, 0.5559], ["N", 0.1667, 0.8333, 0.5559], ["N", 0.0, 0.0, 0.5559], ["N", 0.1667, 0.3333, 0.5559], ["N", 0.3333, 0.6667, 0.5559], ["N", 0.3333, 0.1667, 0.5559], ["N", 0.5, 0.5, 0.5559], ["N", 0.6667, 0.8333, 0.5559], ["N", 0.5, 0.0, 0.5559], ["N", 0.6667, 0.3333, 0.5559], ["N", 0.8333, 0.6667, 0.5559], ["N", 0.8333, 0.1667, 0.5559], ["Ga", 0.0, 0.5, 0.5121], ["Ga", 0.1667, 0.8333, 0.5121], ["Ga", 0.0, 0.0, 0.5121], ["Ga", 0.1667, 0.3333, 0.5121], ["Ga", 0.3333, 0.6667, 0.5121], ["Ga", 0.3333, 0.1667, 0.5121], ["Ga", 0.5, 0.5, 0.5121], ["Ga", 0.6667, 0.8333, 0.5121], ["Ga", 0.5, 0.0, 0.5121], ["Ga", 0.6667, 0.3333, 0.5121], ["Ga", 0.8333, 0.6667, 0.5121], ["Ga", 0.8333, 0.1667, 0.5121], ["N", 0.1667, 0.6667, 0.4977], ["N", 0.3333, 1.0, 0.4977], ["N", 0.1667, 0.1667, 0.4977], ["N", 0.3333, 0.5, 0.4977], ["N", 0.5, 0.8333, 0.4977], ["N", 0.5, 0.3333, 0.4977], ["N", 0.6667, 0.6667, 0.4977], ["N", 0.8333, 1.0, 0.4977], ["N", 0.6667, 0.1667, 0.4977], ["N", 0.8333, 0.5, 0.4977], ["N", 0.0, 0.8333, 0.4977], ["N", 1.0, 0.3333, 0.4977], ["Ga", 0.1667, 0.6667, 0.4539], ["Ga", 0.3333, 1.0, 0.4539], ["Ga", 0.1667, 0.1667, 0.4539], ["Ga", 0.3333, 0.5, 0.4539], ["Ga", 0.5, 0.8333, 0.4539], ["Ga", 0.5, 0.3333, 0.4539], ["Ga", 0.6667, 0.6667, 0.4539], ["Ga", 0.8333, 1.0, 0.4539], ["Ga", 0.6667, 0.1667, 0.4539], ["Ga", 0.8333, 0.5, 0.4539], ["Ga", 0.0, 0.8333, 0.4539], ["Ga", 1.0, 0.3333, 0.4539], ["N", 0.0, 0.5, 0.4396], ["N", 0.1667, 0.8333, 0.4396], ["N", 0.0, 0.0, 0.4396], ["N", 0.1667, 0.3333, 0.4396], ["N", 0.3333, 0.6667, 0.4396], ["N", 0.3333, 0.1667, 0.4396], ["N", 0.5, 0.5, 0.4396], ["N", 0.6667, 0.8333, 0.4396], ["N", 0.5, 0.0, 0.4396], ["N", 0.6667, 0.3333, 0.4396], ["N", 0.8333, 0.6667, 0.4396], ["N", 0.8333, 0.1667, 0.4396], ["Ga", 0.0, 0.5, 0.3957], ["Ga", 0.1667, 0.8333, 0.3957], ["Ga", 0.0, 0.0, 0.3957], ["Ga", 0.1667, 0.3333, 0.3957], ["Ga", 0.3333, 0.6667, 0.3957], ["Ga", 0.3333, 0.1667, 0.3957], ["Ga", 0.5, 0.5, 0.3957], ["Ga", 0.6667, 0.8333, 0.3957], ["Ga", 0.5, 0.0, 0.3957], ["Ga", 0.6667, 0.3333, 0.3957], ["Ga", 0.8333, 0.6667, 0.3957], ["Ga", 0.8333, 0.1667, 0.3957], ["N", 0.1667, 0.6667, 0.3814], ["N", 0.3333, 1.0, 0.3814], ["N", 0.1667, 0.1667, 0.3814], ["N", 0.3333, 0.5, 0.3814], ["N", 0.5, 0.8333, 0.3814], ["N", 0.5, 0.3333, 0.3814], ["N", 0.6667, 0.6667, 0.3814], ["N", 0.8333, 1.0, 0.3814], ["N", 0.6667, 0.1667, 0.3814], ["N", 0.8333, 0.5, 0.3814], ["N", 0.0, 0.8333, 0.3814], ["N", 1.0, 0.3333, 0.3814], ["H", 0.3333, 1.0, 0.3586], ["H", 0.1667, 0.1667, 0.3586], ["H", 0.3333, 0.5, 0.3586], ["H", 0.5, 0.8333, 0.3586], ["H", 0.6667, 0.6667, 0.3586], ["H", 0.6667, 0.1667, 0.3586], ["H", 0.8333, 0.5, 0.3586], ["H", 0.0, 0.8333, 0.3586], ["H", 1.0, 0.3333, 0.3586], ["Ga", 0.0038, 0.5073, 0.9976], ["Ga", 0.1713, 0.8314, 0.9995], ["Ga", 0.0001, 0.0024, 0.0002], ["Ga", 0.1704, 0.3344, 0.0019], ["Ga", 0.3337, 0.6672, 0.0011], ["Ga", 0.3287, 0.1619, 0.001], ["Ga", 0.5027, 0.5013, 0.0003], ["Ga", 0.6764, 0.8355, 0.9983], ["Ga", 0.5042, 0.0009, 0.0022], ["Ga", 0.664, 0.3346, 0.0005], ["Ga", 0.836, 0.6673, 0.9998], ["Ga", 0.8356, 0.1643, 0.0019], ["N", 0.1686, 0.6671, 0.0155], ["N", 0.3354, 0.9991, 0.0151], ["N", 0.1667, 0.1664, 0.0157], ["N", 0.338, 0.5025, 0.0151], ["N", 0.5062, 0.833, 0.0132], ["N", 0.4963, 0.3316, 0.0141], ["N", 0.669, 0.6662, 0.0142], ["N", 0.8354, 0.9994, 0.0162], ["N", 0.6698, 0.1709, 0.0151], ["N", 0.8338, 0.4991, 0.0138], ["N", 0.005, 0.8357, 0.0132], ["N", 0.0026, 0.3381, 0.0129], ["Ga", 0.1665, 0.6666, 0.0583], ["Ga", 0.3329, 0.9995, 0.0583], ["Ga", 0.1663, 0.1662, 0.0586], ["Ga", 0.3344, 0.5006, 0.0584], ["Ga", 0.5015, 0.8329, 0.0576], ["Ga", 0.4993, 0.3332, 0.058], ["Ga", 0.6672, 0.6671, 0.0577], ["Ga", 0.8334, 0.9993, 0.0587], ["Ga", 0.6672, 0.1677, 0.0585], ["Ga", 0.8339, 0.5, 0.0576], ["Ga", 0.001, 0.834, 0.0574], ["Ga", 0.0003, 0.3349, 0.0574], ["N", 0.0, 0.5, 0.0725], ["N", 0.1667, 0.8333, 0.0725], ["N", 0.0, 0.0, 0.0725], ["N", 0.1667, 0.3333, 0.0725], ["N", 0.3333, 0.6667, 0.0725], ["N", 0.3333, 0.1667, 0.0725], ["N", 0.5, 0.5, 0.0725], ["N", 0.6667, 0.8333, 0.0725], ["N", 0.5, 0.0, 0.0725], ["N", 0.6667, 0.3333, 0.0725], ["N", 0.8333, 0.6667, 0.0725], ["N", 0.8333, 0.1667, 0.0725], ["Ga", 0.0, 0.5, 0.1163], ["Ga", 0.1667, 0.8333, 0.1163], ["Ga", 0.0, 0.0, 0.1163], ["Ga", 0.1667, 0.3333, 0.1163], ["Ga", 0.3333, 0.6667, 0.1163], ["Ga", 0.3333, 0.1667, 0.1163], ["Ga", 0.5, 0.5, 0.1163], ["Ga", 0.6667, 0.8333, 0.1163], ["Ga", 0.5, 0.0, 0.1163], ["Ga", 0.6667, 0.3333, 0.1163], ["Ga", 0.8333, 0.6667, 0.1163], ["Ga", 0.8333, 0.1667, 0.1163], ["N", 0.1667, 0.6667, 0.1307], ["N", 0.3333, 1.0, 0.1307], ["N", 0.1667, 0.1667, 0.1307], ["N", 0.3333, 0.5, 0.1307], ["N", 0.5, 0.8333, 0.1307], ["N", 0.5, 0.3333, 0.1307], ["N", 0.6667, 0.6667, 0.1307], ["N", 0.8333, 1.0, 0.1307], ["N", 0.6667, 0.1667, 0.1307], ["N", 0.8333, 0.5, 0.1307], ["N", 0.0, 0.8333, 0.1307], ["N", 1.0, 0.3333, 0.1307], ["Ga", 0.1667, 0.6667, 0.1745], ["Ga", 0.3333, 1.0, 0.1745], ["Ga", 0.1667, 0.1667, 0.1745], ["Ga", 0.3333, 0.5, 0.1745], ["Ga", 0.5, 0.8333, 0.1745], ["Ga", 0.5, 0.3333, 0.1745], ["Ga", 0.6667, 0.6667, 0.1745], ["Ga", 0.8333, 1.0, 0.1745], ["Ga", 0.6667, 0.1667, 0.1745], ["Ga", 0.8333, 0.5, 0.1745], ["Ga", 0.0, 0.8333, 0.1745], ["Ga", 1.0, 0.3333, 0.1745], ["N", 0.0, 0.5, 0.1888], ["N", 0.1667, 0.8333, 0.1888], ["N", 0.0, 0.0, 0.1888], ["N", 0.1667, 0.3333, 0.1888], ["N", 0.3333, 0.6667, 0.1888], ["N", 0.3333, 0.1667, 0.1888], ["N", 0.5, 0.5, 0.1888], ["N", 0.6667, 0.8333, 0.1888], ["N", 0.5, 0.0, 0.1888], ["N", 0.6667, 0.3333, 0.1888], ["N", 0.8333, 0.6667, 0.1888], ["N", 0.8333, 0.1667, 0.1888], ["Ga", 0.0, 0.5, 0.2327], ["Ga", 0.1667, 0.8333, 0.2327], ["Ga", 0.0, 0.0, 0.2327], ["Ga", 0.1667, 0.3333, 0.2327], ["Ga", 0.3333, 0.6667, 0.2327], ["Ga", 0.3333, 0.1667, 0.2327], ["Ga", 0.5, 0.5, 0.2327], ["Ga", 0.6667, 0.8333, 0.2327], ["Ga", 0.5, 0.0, 0.2327], ["Ga", 0.6667, 0.3333, 0.2327], ["Ga", 0.8333, 0.6667, 0.2327], ["Ga", 0.8333, 0.1667, 0.2327], ["N", 0.1667, 0.6667, 0.247], ["N", 0.3333, 1.0, 0.247], ["N", 0.1667, 0.1667, 0.247], ["N", 0.3333, 0.5, 0.247], ["N", 0.5, 0.8333, 0.247], ["N", 0.5, 0.3333, 0.247], ["N", 0.6667, 0.6667, 0.247], ["N", 0.8333, 1.0, 0.247], ["N", 0.6667, 0.1667, 0.247], ["N", 0.8333, 0.5, 0.247], ["N", 0.0, 0.8333, 0.247], ["N", 1.0, 0.3333, 0.247], ["H", 0.3333, 1.0, 0.2699], ["H", 0.1667, 0.1667, 0.2699], ["H", 0.3333, 0.5, 0.2699], ["H", 0.5, 0.8333, 0.2699], ["H", 0.6667, 0.6667, 0.2699], ["H", 0.6667, 0.1667, 0.2699], ["H", 0.8333, 0.5, 0.2699], ["H", 0.0, 0.8333, 0.2699], ["H", 1.0, 0.3333, 0.2699], ["Ga", 0.9709, 0.3562, 0.8519], ["Ga", 0.559, 0.404, 0.9323], ["O", 0.898, 0.6162, 0.7635], ["Be", 0.7375, 0.2944, 0.8055], ["Be", 0.7821, 0.1102, 0.8938], ["O", 0.7034, 0.3092, 0.6681], ["Be", 0.0791, 0.4714, 0.7315], ["Be", 0.5981, 0.0327, 0.7882], ["O", 0.4013, 0.6598, 0.768], ["Be", 0.2267, 0.0593, 0.7346], ["O", 0.8686, 0.8932, 0.7641], ["Be", 0.8444, 0.5284, 0.8408], ["O", 0.9199, 0.2019, 0.8726], ["O", 0.2481, 0.8053, 0.7617], ["Be", 0.2873, 0.3376, 0.8923], ["Be", 0.1465, 0.6617, 0.681], ["Ga", 0.7904, 0.2151, 0.7409], ["O", 0.9742, 0.9919, 0.8676], ["Be", 0.3837, 0.9007, 0.7402], ["O", 0.9761, 0.6735, 0.909], ["O", 0.5127, 0.2794, 0.751], ["O", 0.5067, 0.021, 0.9611], ["O", 0.4116, 0.9624, 0.8543], ["Be", 0.579, 0.8365, 0.8792], ["O", 0.8874, 0.0548, 0.8182], ["Ga", 0.6916, 0.4492, 0.7547], ["O", 0.6359, 0.3153, 0.9587], ["O", 0.5652, 0.8906, 0.8091], ["Be", 0.5044, 0.1405, 0.7397], ["Be", 0.8417, 0.8968, 0.8888], ["Be", 0.8358, 0.6542, 0.8948], ["O", 0.3191, 0.4977, 0.9039], ["O", 0.0008, 0.5353, 0.6667], ["O", 0.9897, 0.6134, 0.8209], ["Be", 0.6641, 0.1584, 0.6834], ["Be", 0.4232, 0.4707, 0.8447], ["O", 0.145, 0.5197, 0.8514], ["Ga", 0.0696, 0.7111, 0.7434], ["Ga", 0.4201, 0.8231, 0.836], ["O", 0.9654, 0.974, 0.6685], ["O", 0.1714, 0.1479, 0.7177], ["Ga", 0.9452, 0.4969, 0.7872], ["Be", 0.2344, 0.2015, 0.687], ["O", 0.3128, 0.1334, 0.6698], ["Be", 0.2615, 0.5599, 0.8283], ["Be", 0.8409, 0.0108, 0.9461], ["O", 0.7329, 0.8484, 0.959], ["Ga", 0.1597, 0.1662, 0.9419], ["O", 0.7285, 0.4241, 0.8184], ["O", 0.4255, 0.7274, 0.87], ["O", 0.4053, 0.2967, 0.9088], ["Ga", 0.4692, 0.8369, 0.6824], ["O", 0.1236, 0.6278, 0.7146], ["Ga", 0.0019, 0.8334, 0.6825], ["Be", 0.4388, 0.3271, 0.7764], ["O", 0.1343, 0.7829, 0.8587], ["O", 0.9975, 0.8746, 0.8151], ["O", 0.8422, 0.6659, 0.8559], ["O", 0.5233, 0.5308, 0.6704], ["Be", 0.2977, 0.6209, 0.8912], ["Be", 0.2582, 0.6722, 0.7776], ["O", 0.1531, 0.8192, 0.6686], ["Be", 0.8657, 0.8274, 0.7944], ["Be", 0.5903, 0.4289, 0.8188], ["Be", 0.9421, 0.6279, 0.9417], ["O", 0.556, 0.2129, 0.8701], ["O", 0.0213, 0.1777, 0.7702], ["Ga", 0.5241, 0.6278, 0.792], ["Be", 0.004, 0.0275, 0.8339], ["O", 0.6324, 0.8422, 0.6689], ["Be", 0.2594, 0.9459, 0.8499], ["O", 0.5008, 0.5035, 0.9576], ["O", 0.6326, 0.1525, 0.7177], ["O", 0.7793, 0.1175, 0.6703], ["Ga", 0.6717, 0.1694, 0.9464], ["Ga", 0.7219, 0.9118, 0.8281], ["Be", 0.1882, 0.6693, 0.9443], ["Be", 0.1548, 0.9984, 0.8012], ["O", 0.2108, 0.8236, 0.9588], ["O", 0.3459, 0.0212, 0.7195], ["O", 0.8001, 0.1252, 0.962], ["O", 0.5791, 0.5233, 0.8437], ["O", 0.3052, 0.6887, 0.6669], ["O", 0.2635, 0.6951, 0.8145], ["Be", 0.4024, 0.1729, 0.8886], ["O", 0.2129, 0.6777, 0.9085], ["Be", 0.9027, 0.1748, 0.7961], ["Be", 0.4225, 0.6728, 0.7343], ["O", 0.1078, 0.5385, 0.7673], ["Ga", 0.4675, 0.1416, 0.831], ["Be", 0.7041, 0.6742, 0.8467], ["O", 0.9094, 0.3165, 0.811], ["Be", 0.3652, 0.0416, 0.6856], ["O", 0.3051, 0.6364, 0.9604], ["O", 0.7127, 0.7476, 0.8095], ["O", 0.2063, 0.3344, 0.9616], ["Be", 0.165, 0.216, 0.7848], ["Be", 0.0666, 0.208, 0.7324], ["Be", 0.7869, 0.7591, 0.9421], ["O", 0.8402, 0.6765, 0.6665], ["O", 0.8733, 0.4408, 0.8649], ["O", 0.9943, 0.0392, 0.96], ["O", 0.443, 0.2835, 0.8131], ["O", 0.1547, 0.1372, 0.8156], ["O", 0.3002, 0.3423, 0.8575], ["O", 0.7325, 0.5054, 0.7134], ["O", 0.7744, 0.3435, 0.7694], ["O", 0.3862, 0.5473, 0.8206], ["O", 0.4454, 0.8163, 0.722], ["Be", 0.1096, 0.713, 0.8926], ["Be", 0.5103, 0.0404, 0.8824], ["O", 0.2857, 0.1168, 0.9601], ["O", 0.1425, 0.3716, 0.7287], ["Be", 0.9942, 0.1218, 0.8878], ["O", 0.2997, 0.3315, 0.769], ["O", 0.8913, 0.0917, 0.7234], ["O", 0.9153, 0.3744, 0.7202], ["O", 0.8402, 0.6677, 0.9588], ["Ga", 0.6871, 0.6242, 0.6929], ["Ga", 0.7199, 0.3456, 0.8876], ["O", 0.695, 0.8134, 0.8636], ["Be", 0.3038, 0.9582, 0.7791], ["O", 0.4726, 0.0164, 0.7652], ["Ga", 0.8461, 0.4459, 0.6926], ["Ga", 0.8106, 0.9765, 0.6904], ["O", 0.1404, 0.209, 0.9043], ["O", 0.5785, 0.4988, 0.7797], ["Be", 0.2791, 0.2132, 0.8398], ["O", 0.8493, 0.0248, 0.9106], ["O", 0.4031, 0.5355, 0.7195], ["O", 0.0238, 0.5638, 0.9581], ["O", 0.0153, 0.8298, 0.7229], ["O", 0.2977, 0.1045, 0.8599], ["O", 0.2535, 0.3403, 0.6705], ["O", 0.6175, 0.1471, 0.8117], ["O", 0.2057, 0.02, 0.7672], ["O", 0.8026, 0.7653, 0.9085], ["Be", 0.8766, 0.0377, 0.7584], ["Be", 0.3793, 0.4728, 0.6878], ["Be", 0.9904, 0.759, 0.8388], ["O", 0.7634, 0.0893, 0.7721], ["Ga", 0.3351, 0.5016, 0.9437], ["Be", 0.8815, 0.8288, 0.7358], ["O", 0.2782, 0.9714, 0.8133], ["O", 0.4837, 0.0109, 0.6692], ["O", 0.7071, 0.487, 0.9063], ["O", 0.7505, 0.2252, 0.9105], ["Be", 0.1291, 0.6546, 0.8374], ["O", 0.6222, 0.9903, 0.884], ["Be", 0.286, 0.416, 0.7425], ["O", 0.4076, 0.049, 0.9073], ["O", 0.7661, 0.7964, 0.7114], ["Ga", 0.3404, 0.9929, 0.9437]]}, "definitions": "The barrier for holes is the channel's valence edge less the insulator's, and that for electrons is the insulator's conduction edge less the channel's. By our own rule, the glass's valence edge passes over one filled level for every 20 anions, which in oxides usually puts it 0.2 to 0.7 eV under the highest, and with nitrogen can put it further. Its conduction edge passes over up to as many empty levels that are spread over fewer than ten atoms.", "run_times": ["r²SCAN and HSE06 on the channel's crystal (4 atoms): 11 s on 16 vCPUs (Intel Xeon).", "melt, quench and vibrations of the glass with PET-MAD, 6 runs (142 atoms): 1,276 to 2,958 s each on 4 vCPUs (AMD EPYC, Intel Xeon).", "r²SCAN relaxation of the glass in the DFT code, 6 runs (142 atoms): 144 to 453 s each on 16 vCPUs (AMD EPYC).", "levels of the glass in the DFT code, once with HSE06 and twice with dielectric-dependent PBE0, 6 runs (142 atoms): 230 to 778 s each on 16 vCPUs (AMD EPYC, Intel Xeon).", "melt and quench of the insulator on the channel with PET-MAD, 10 runs (321 atoms): 664 to 4,198 s each on 16 vCPUs (AMD EPYC, Intel Xeon).", "r²SCAN relaxation of the stack in the DFT code, 10 runs (411 atoms): 294 to 459 s each on 16 vCPUs (AMD EPYC, Intel Xeon)."]}